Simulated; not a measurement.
{"formula": "Ba4PtTi2O10", "space_group": "Cmce", "property": "point defect", "of": {"defect": "K on Ba's site", "site": ["Ba", "8f", 0, 0.2346, 0.1049]}, "method": {"name": "HSE06 supercell at one k-point, with the atoms held where r²SCAN left them after a search in PBEsol, and corrected for its size", "program": "VASP 6.6.1, with our DFT code for the band gap and the permittivities, and pydefect 0.10.1 for the correction", "known_error": "Only two deep acceptors' levels were checked, which were 0.06 and 0.13 eV deeper than measured; it binds localised holes less deeply than our study in r²SCAN, by up to 2 eV in the widest gaps."}, "notes": ["Charges from +1 to −1 were calculated, in a supercell of 102 atoms whose images lie 11.0 Å apart. There, at one mean-value k-point, away from Γ, VASP relaxed eleven defect structures with PBEsol, and then, with r²SCAN, the best at each charge that the defect held. A relaxation stops, often at its first step in the second functional, once it is predicted to gain under 4 meV more in the first or 8 meV in the second, and that gain is counted. One that runs out of steps may have up to 50 meV left. The size correction (after Kumagai and Oba) uses a static permittivity of 17 to 35 by axis. Of two sites it is on the one that is lowest at a charge of −1, by 0.25 eV in PBEsol. Its other charges were started only there, and on another site its levels may differ.", "Only the nearest neighbours are listed, so longer bonds may be left out.", "In such a compound of Pt and Ti, HSE06's gap may be too wide as well as too narrow, and the levels' depths err with it.", "The remaining notes are on the crystal's structure and ground state.", "In our tests on compounds of Rh, Ir, Pd, Pt or Au with oxygen or a halogen, the gap in r²SCAN was typically 30 to 50% narrower than HSE06's, which may itself be too wide.", "With spin–orbit coupling a gap in r²SCAN is usually too narrow, so it needn't be nearer the real one than the gap without."], "caution": "The crystal's structure or ground state is in some doubt; see the notes after the results.", "values": {"host_band_gap_eV": 3.71, "stable_charges": [0, -1], "further_charges_may_be_stable": true, "transition_levels": [{"charges": "0/-1", "above_valence_band_eV": 0.52, "below_conduction_band_eV": 3.19}]}, "structure": {"cell": {"a": 5.786, "b": 13.403, "c": 13.134}, "sites": [["Ba", "8f", 0, 0.0306, 0.3593], ["Ba", "8f", 0, 0.2346, 0.1049], ["Pt", "4a", 0, 0, 0], ["Ti", "8f", 0, 0.1368, 0.8444], ["O", "8e", 0.25, 0.3767, 0.25], ["O", "8f", 0, 0.0352, 0.151], ["O", "8f", 0, 0.2302, 0.351], ["O", "16g", 0.2251, 0.1095, 0.9615]], "relaxed_in": "r²SCAN", "starting_structure": "a calculated one from the Materials Project"}, "ground_state": {"method": "r²SCAN", "program": "our DFT code", "energy_above_hull_meV_per_atom": 0, "magnetic_order": "none"}, "notes_on_the_results": {"notes": ["VASP then ran HSE06 on two of the defect's structures and on the perfect cell, with the atoms held. Those are the states that were stable in r²SCAN or might become so, and the hybrid hasn't tested any other charge. The valence-band top is the perfect cell's highest level, moved by r²SCAN's step from its k-point to the true top, and the gap of 3.7 eV is HSE06's by our DFT code. These values leave out spin–orbit coupling, which narrows the ground state's gap by 0.11 eV.", "As the Fermi level rises through the gap, the defect's charge goes from 0 to −1. (0/−1) lies 0.52 eV above the valence-band top and 3.19 eV below the conduction-band bottom. No positive state was found to be stable in the gap (but no starting structure put a second hole into the first one's distortion).", "Counting from the valence-band top, the study from r²SCAN's energies, in the same gap, has (0/−1) at 0.75 eV. That study's energy at a charge of 0 isn't plain r²SCAN's, whose self-interaction tends to spread a carrier. The trapped hole's energy is taken from its orbital, as calculated in the same structure without that carrier.", "At a charge of −1, it has 10 O at 2.81 to 3.33 Å and 2 Ti at 3.43 Å, where Ba had 10 O at 2.74 to 3.23 Å and 2 Ti at 3.43 Å. At a charge of 0, with one unpaired electron and 66% of the atoms' spin on one Pt and one O, it has 10 O at 2.76 to 3.38 Å, where Ba had 10 O at 2.74 to 3.23 Å.", "With self-interaction taken out, the study in r²SCAN traps a hole 0.75 eV from the valence-band top, at a charge of 0. Methods can differ by half an eV or more on such a carrier, even on one structure.", "The remaining notes are on the crystal's structure and ground state.", "The ground state's band edges weren't searched for again with spin–orbit coupling, so its gap with that may be too wide."]}, "run_times": {"this_property": ["Our DFT code, HSE06 single point with band energies (34 atoms, 24 k-points, bands at 1 k-point): 3.3 min on 32 vCPUs (AMD EPYC).", "Our DFT code, r²SCAN single point with band energies (34 atoms, 75 k-points, bands at 4 k-points): 15 s on 16 vCPUs (AMD EPYC).", "Our DFT code, r²SCAN DFPT Γ-point phonons, permittivity and Born charges with their ground state (34 atoms, 30 k-points, further k-points of its own for the field's response): 3.3 min on 16 vCPUs (AMD EPYC).", "pydefect, finite-size charge corrections, 21 runs: 2 to 6 s each on 4 vCPUs (AMD EPYC), summing to 70 s.", "Its runs, timed or not, include those on the perfect crystal, and the semilocal search for the defect's structures."]}}